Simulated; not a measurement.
{"material": "amorphous La₀.₆Tm₀.₄O₁.₅ on 4H-SiC", "family": "amorphous insulators on GaN and silicon carbide", "design": {"channel": "4H-SiC", "host": "La", "guest": "Tm", "share": 0.4, "nitrogen": 0}, "what": "one cell of amorphous La₀.₆Tm₀.₄O₁.₅", "formula": "La23Tm15O57", "method": "Quenched from the melt with the learned potential PET-MAD, which also gave the vibrations, and relaxed with its cell in r²SCAN (our DFT code). The gap with vibrations is from one snapshot, so its difference from the gap at rest is noisy. A gap is at Γ. It passes over one filled level for every 20 anions, and up to as many empty ones that are spread over fewer than ten atoms. The optical permittivity is from r²SCAN in VASP.", "check_against_measurements": {"summary": "Barriers for holes were compared with 18 photoemission values from three groups, mostly of simple oxides on GaN. A change of insulator within one group's values was 0.63 eV off, against 1.03 eV for predicting no change, but among the metal oxides alone it was hardly better than predicting no change. Barriers for electrons failed the same check (1.6 eV off, no better than no change), and oxynitrides, the interface's own dipole and the other properties are unchecked.", "properties": {"barrier for holes": {"bar": "missed, with an error in a change of 0.63 eV, where 0.5 was allowed and predicting no change gives 1.03", "least_change_taken_as_resolved": "0.65 eV"}}, "failed": {"barrier for electrons": "an error in a change of 1.63 eV, against a bar of 0.50 and 1.60 for predicting no change"}}, "known_limit": "Against 12 measured cases on GaN and SiC, ten of this method's conduction edges were within about 0.8 eV, as often high as low. MgO's was about 3 eV too low, and that of an oxide of Al and Ti 1.5 eV too high. So a change in the barrier for electrons between insulators was no better than predicting none. Where our DFT code holds a lanthanide's 4f shell in the core, it uses pslibrary's PAW files with an added f projector. That projector was set by agreement with VASP, so a repeat in VASP isn't wholly independent.", "caveats": ["The learned potential treated Tm as Lu. DFT has Tm with its 4f shell in the core, so the edges leave out any 4f levels.", "By our own rule, a cell is partly crystallised if its cations' strongest Bragg peak is over half a perfect crystal's. Glassy ones have 0.15 to 0.4 of it, and some lie between.", "The hybrid's gaps of these glasses can miss those of real films by about 2 eV either way. Silica's is 9.9 eV against a measured 8.9 (Afanas'ev and Stesmans, 2000), and MgO's barriers on GaN are 2.3 eV for holes and 0.1 for electrons, against a measured 1.2 and 2.8 (Supardan and colleagues, 2019)."], "quench_ps": 13.8, "partly_crystallised": false, "density_g_cm3": 7.225, "optical_permittivity_zz": 4.127, "gap_ev": {"r2scan": 3.938, "hse06": 4.911, "dielectric_dependent_pbe0": 5.579, "dielectric_dependent_pbe0_with_vibrations": 5.355}, "cations": {"La": {"anions_around": 6.565, "median_bond_angstrom": 2.476}, "Tm": {"anions_around": 5.933, "median_bond_angstrom": 2.225}}, "largest_force_left_ev_angstrom": 0.04, "structure_from_learned_potential": {"lattice_angstrom": [[11.474, 0.0, 0.0], [0.0, 11.474, 0.0], [0.0, 0.0, 11.474]], "sites_fractional": [["O", 0.6041, 0.9364, 0.6824], ["O", 0.9961, 0.6915, 0.1424], ["Tm", 0.3724, 0.2424, 0.1815], ["La", 0.9339, 0.3217, 0.9673], ["La", 0.6995, 0.5591, 0.9704], ["O", 0.5273, 0.6828, 0.9597], ["Tm", 0.2012, 0.7358, 0.6655], ["O", 0.848, 0.2779, 0.7806], ["La", 0.0013, 0.6737, 0.9108], ["Tm", 0.6364, 0.5895, 0.3491], ["La", 0.6887, 0.0104, 0.2118], ["La", 0.6667, 0.8225, 0.5172], ["O", 0.2935, 0.6142, 0.5534], ["O", 0.9449, 0.4771, 0.5398], ["La", 0.5974, 0.251, 0.4683], ["Tm", 0.4503, 0.9938, 0.3734], ["Tm", 0.0519, 0.1832, 0.2392], ["O", 0.998, 0.364, 0.2008], ["O", 0.6456, 0.0216, 0.4199], ["O", 0.4465, 0.8429, 0.4831], ["O", 0.5238, 0.1999, 0.2795], ["Tm", 0.6585, 0.3067, 0.1852], ["La", 0.2262, 0.4304, 0.4536], ["O", 0.4763, 0.9886, 0.1861], ["O", 0.8653, 0.8651, 0.494], ["La", 0.0099, 0.2682, 0.6448], ["O", 0.6273, 0.9152, 0.0285], ["O", 0.2913, 0.8809, 0.2899], ["Tm", 0.8553, 0.0586, 0.4473], ["O", 0.2338, 0.1352, 0.2502], ["O", 0.1498, 0.6078, 0.3543], ["La", 0.2069, 0.431, 0.8432], ["La", 0.5064, 0.7831, 0.1426], ["Tm", 0.4175, 0.9291, 0.6589], ["Tm", 0.8089, 0.7219, 0.1828], ["O", 0.1875, 0.386, 0.6446], ["La", 0.4668, 0.5509, 0.6493], ["O", 0.6372, 0.5973, 0.1597], ["O", 0.8716, 0.5339, 0.8558], ["Tm", 0.9231, 0.8784, 0.6908], ["La", 0.9192, 0.9676, 0.9999], ["La", 0.0614, 0.8514, 0.2595], ["La", 0.1634, 0.0226, 0.5023], ["O", 0.3777, 0.0789, 0.5185], ["O", 0.7764, 0.7462, 0.6948], ["O", 0.4182, 0.3784, 0.5162], ["O", 0.8073, 0.7334, 0.9909], ["O", 0.3441, 0.137, 0.0289], ["O", 0.2966, 0.4059, 0.2336], ["O", 0.6284, 0.504, 0.7813], ["O", 0.0683, 0.4866, 0.9784], ["O", 0.012, 0.0349, 0.3501], ["O", 0.11, 0.9398, 0.0955], ["La", 0.6604, 0.8209, 0.845], ["La", 0.184, 0.049, 0.8373], ["O", 0.0995, 0.2567, 0.849], ["O", 0.9718, 0.1458, 0.0671], ["Tm", 0.3091, 0.7273, 0.4022], ["O", 0.9452, 0.0548, 0.6124], ["O", 0.0379, 0.8919, 0.8493], ["O", 0.7856, 0.1867, 0.2689], ["O", 0.2008, 0.6428, 0.828], ["Tm", 0.3503, 0.7176, 0.9145], ["O", 0.228, 0.9165, 0.6787], ["O", 0.8638, 0.899, 0.1923], ["O", 0.3905, 0.0619, 0.7948], ["O", 0.1451, 0.8124, 0.4778], ["O", 0.6552, 0.7981, 0.2871], ["O", 0.7372, 0.3669, 0.0294], ["O", 0.4003, 0.4004, 0.7948], ["O", 0.6257, 0.1412, 0.9134], ["O", 0.446, 0.6293, 0.3073], ["O", 0.3051, 0.6112, 0.0676], ["O", 0.5709, 0.2398, 0.6748], ["La", 0.7962, 0.5397, 0.6753], ["La", 0.1213, 0.5253, 0.1667], ["O", 0.1751, 0.1417, 0.6571], ["O", 0.6283, 0.6092, 0.5357], ["O", 0.499, 0.3602, 0.0875], ["La", 0.5702, 0.3256, 0.8774], ["O", 0.6668, 0.406, 0.3405], ["La", 0.7336, 0.1233, 0.7263], ["La", 0.9834, 0.6711, 0.4737], ["Tm", 0.2817, 0.9881, 0.1353], ["La", 0.359, 0.2381, 0.6598], ["O", 0.8286, 0.6112, 0.3395], ["O", 0.0615, 0.2712, 0.4243], ["O", 0.8117, 0.9591, 0.8223], ["O", 0.3594, 0.8833, 0.9933], ["La", 0.8835, 0.376, 0.3735], ["O", 0.7983, 0.2285, 0.5175], ["O", 0.4085, 0.752, 0.7361], ["Tm", 0.4824, 0.0353, 0.9592], ["Tm", 0.4256, 0.5162, 0.1603], ["O", 0.0148, 0.7085, 0.6724]]}, "structure_after_r2scan": {"lattice_angstrom": [[11.371, 0.08, -0.029], [0.08, 11.523, 0.318], [-0.029, 0.318, 11.659]], "sites_fractional": [["O", 0.6092, 0.9441, 0.6745], ["O", 0.0001, 0.6853, 0.1292], ["Tm", 0.3688, 0.2492, 0.182], ["La", 0.9307, 0.3218, 0.9549], ["La", 0.6948, 0.5571, 0.975], ["O", 0.5244, 0.6864, 0.9669], ["Tm", 0.2019, 0.7401, 0.6645], ["O", 0.8458, 0.2948, 0.7707], ["La", 0.0024, 0.6687, 0.9137], ["Tm", 0.6402, 0.5916, 0.3544], ["La", 0.7031, 0.0022, 0.2115], ["La", 0.669, 0.8238, 0.521], ["O", 0.2968, 0.6196, 0.5588], ["O", 0.9435, 0.4702, 0.5406], ["La", 0.585, 0.2582, 0.4752], ["Tm", 0.4628, 0.0125, 0.3697], ["Tm", 0.0267, 0.1703, 0.233], ["O", 0.0067, 0.36, 0.2203], ["O", 0.6503, 0.0155, 0.4106], ["O", 0.4426, 0.8562, 0.4815], ["O", 0.5188, 0.2006, 0.2849], ["Tm", 0.661, 0.3042, 0.192], ["La", 0.2508, 0.4539, 0.451], ["O", 0.4792, 0.9936, 0.1843], ["O", 0.8655, 0.8632, 0.5026], ["La", 0.0075, 0.2623, 0.6379], ["O", 0.6285, 0.9126, 0.0326], ["O", 0.2886, 0.873, 0.2726], ["Tm", 0.8623, 0.0703, 0.4498], ["O", 0.2245, 0.1379, 0.2462], ["O", 0.1513, 0.6207, 0.3498], ["La", 0.1954, 0.4335, 0.8229], ["La", 0.5027, 0.7897, 0.147], ["Tm", 0.4212, 0.9368, 0.6547], ["Tm", 0.8109, 0.7146, 0.1759], ["O", 0.1869, 0.3808, 0.6266], ["La", 0.4738, 0.5565, 0.658], ["O", 0.6373, 0.5952, 0.1645], ["O", 0.8741, 0.5269, 0.8658], ["Tm", 0.9178, 0.8729, 0.6921], ["La", 0.9199, 0.9634, 0.994], ["La", 0.0691, 0.8399, 0.2519], ["La", 0.1631, 0.0276, 0.4892], ["O", 0.3897, 0.0959, 0.5139], ["O", 0.771, 0.7409, 0.7062], ["O", 0.4296, 0.3955, 0.5236], ["O", 0.8058, 0.7275, 0.9867], ["O", 0.3563, 0.151, 0.0292], ["O", 0.305, 0.4124, 0.2439], ["O", 0.6264, 0.5012, 0.7911], ["O", 0.0803, 0.4729, 0.9817], ["O", 0.0092, 0.0097, 0.3418], ["O", 0.1085, 0.9481, 0.0899], ["La", 0.6569, 0.8238, 0.846], ["La", 0.1805, 0.0393, 0.8238], ["O", 0.0991, 0.2482, 0.8385], ["O", 0.9456, 0.1443, 0.0638], ["Tm", 0.3153, 0.7383, 0.4037], ["O", 0.9365, 0.0525, 0.6222], ["O", 0.0408, 0.8799, 0.8455], ["O", 0.7979, 0.1826, 0.2713], ["O", 0.2048, 0.6425, 0.8293], ["Tm", 0.3479, 0.7243, 0.9186], ["O", 0.2294, 0.9189, 0.6723], ["O", 0.8674, 0.8881, 0.1811], ["O", 0.3896, 0.0586, 0.7936], ["O", 0.1491, 0.8149, 0.4785], ["O", 0.6594, 0.7917, 0.2881], ["O", 0.7379, 0.364, 0.0335], ["O", 0.3908, 0.4009, 0.7949], ["O", 0.6289, 0.1422, 0.9123], ["O", 0.4465, 0.6281, 0.3172], ["O", 0.3069, 0.6223, 0.0777], ["O", 0.5651, 0.2451, 0.6818], ["La", 0.801, 0.5282, 0.6855], ["La", 0.126, 0.5207, 0.1667], ["O", 0.175, 0.139, 0.6433], ["O", 0.6384, 0.6064, 0.5396], ["O", 0.4992, 0.3671, 0.092], ["La", 0.5608, 0.3241, 0.8881], ["O", 0.6661, 0.4049, 0.3392], ["La", 0.7321, 0.1297, 0.7273], ["La", 0.9838, 0.6713, 0.4769], ["Tm", 0.2788, 0.9998, 0.1315], ["La", 0.3557, 0.2394, 0.6634], ["O", 0.8373, 0.6076, 0.3376], ["O", 0.0095, 0.2129, 0.43], ["O", 0.8103, 0.9561, 0.8223], ["O", 0.3563, 0.8909, 0.9928], ["La", 0.8801, 0.3764, 0.3774], ["O", 0.7783, 0.2271, 0.5241], ["O", 0.4161, 0.7581, 0.7393], ["Tm", 0.4834, 0.0373, 0.9622], ["Tm", 0.435, 0.5248, 0.1661], ["O", 0.0148, 0.7008, 0.6713]]}, "run_times": ["r²SCAN and HSE06 on the channel's crystal in our DFT code (8 atoms): 8 s on 16 vCPUs (Intel Xeon).", "melt, quench and vibrations of the glass with PET-MAD, 6 runs (95 atoms): 952 to 1,703 s each on 4 vCPUs (AMD EPYC, Intel Xeon).", "r²SCAN relaxation of the glass in our DFT code, 6 runs (95 atoms): 260 to 1,126 s each on 16 vCPUs (Intel Xeon).", "levels of the glass in our DFT code, once with HSE06 and twice with dielectric-dependent PBE0, 6 runs (95 atoms): 362 to 819 s each on 16 vCPUs (Intel Xeon).", "melt and quench of the insulator on the channel with PET-MAD, 10 runs (265 atoms): 527 to 1,507 s each on 16 vCPUs (AMD EPYC, Intel Xeon).", "r²SCAN relaxation of the stack in our DFT code, 10 runs (361 atoms): 283 to 789 s each on 16 vCPUs (Intel Xeon)."]}